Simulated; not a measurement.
{"formula": "ZrNbO4", "space_group": "C2/m", "property": "infrared spectrum", "method": {"name": "r²SCAN, from the harmonic vibrations at Γ and the Born charges", "program": "dft", "known_error": "In our tests of r²SCAN on 200 measured infrared and Raman lines of 41 crystals, half of the frequencies were within 1.6% and nine in ten within 7%, soft ones worst, but no intensity was compared with a measurement."}, "notes": ["By symmetry, the optical modes are 12Ag + 6Bg, seen in Raman spectra alone; and 5Au + 10Bu, seen in infrared spectra alone.", "Only a few kinds of bond are examined in naming a mode's motion, so it may also stretch others.", "The lines are at their harmonic, transverse frequencies, and a negative one is imaginary. Stability away from Γ wasn't calculated. Intensities are areas, averaged over directions and for a mole of the formula as it's written. A relative one has the largest as 100, and is null where symmetry forbids the line. Brackets give the direction of the field that is absorbed. Only the main shares of the kinetic energy are given."], "caution": "Some of these results are doubtful; see the notes after them.", "values": {"infrared_active_lines": 15, "strongest_line_cm-1": null, "as_calculated_for_the_unstable_structure": {"strongest_line_cm-1": 458, "its_intensity_km_per_mol": 2786, "total_intensity_km_per_mol": 10522, "highest_polar_longitudinal_frequency_cm-1": 920, "lines": [{"frequency_cm-1": -108, "symmetry": "Au (∥ b)", "relative_intensity": 29, "raman_active": false, "kinetic_energy": "O 59%, Nb 37%"}, {"frequency_cm-1": 84, "symmetry": "Bg", "relative_intensity": null, "raman_active": true, "kinetic_energy": "Nb 78%"}, {"frequency_cm-1": 140, "symmetry": "Ag", "relative_intensity": null, "raman_active": true, "kinetic_energy": "Nb 37%, Zr 35%, O 28%"}, {"frequency_cm-1": 146, "symmetry": "Au (∥ b)", "relative_intensity": 0, "raman_active": false, "kinetic_energy": "O 45%, Zr 31%, Nb 24%"}, {"frequency_cm-1": 157, "symmetry": "Bg", "relative_intensity": null, "raman_active": true, "kinetic_energy": "O 43%, Zr 41%, Nb 15%"}, {"frequency_cm-1": 162, "symmetry": "Ag", "relative_intensity": null, "raman_active": true, "kinetic_energy": "Zr 65%, Nb 26%"}, {"frequency_cm-1": 178, "symmetry": "Bg", "relative_intensity": null, "raman_active": true, "kinetic_energy": "O 59%, Zr 39%"}, {"frequency_cm-1": 199, "symmetry": "Au (∥ b)", "relative_intensity": 10, "raman_active": false, "kinetic_energy": "O 83%, Zr 17%"}, {"frequency_cm-1": 211, "symmetry": "Ag", "relative_intensity": null, "raman_active": true, "kinetic_energy": "O 57%, Zr 41%"}, {"frequency_cm-1": 231, "symmetry": "Bu (⊥ b)", "relative_intensity": 3, "raman_active": false, "kinetic_energy": "O 85%"}, {"frequency_cm-1": 237, "symmetry": "Bg", "relative_intensity": null, "raman_active": true, "kinetic_energy": "O 98%"}, {"frequency_cm-1": 247, "symmetry": "Bu (⊥ b)", "relative_intensity": 24, "raman_active": false, "kinetic_energy": "O 66%, Zr 33%"}, {"frequency_cm-1": 263, "symmetry": "Bu (⊥ b)", "relative_intensity": 3, "raman_active": false, "kinetic_energy": "O 63%, Zr 28%"}, {"frequency_cm-1": 272, "symmetry": "Bu (⊥ b)", "relative_intensity": 1, "raman_active": false, "kinetic_energy": "Nb 45%, Zr 29%, O 27%"}, {"frequency_cm-1": 280, "symmetry": "Ag", "relative_intensity": null, "raman_active": true, "kinetic_energy": "O 78%, Nb 17%"}, {"frequency_cm-1": 311, "symmetry": "Ag", "relative_intensity": null, "raman_active": true, "kinetic_energy": "O 49%, Nb 36%"}, {"frequency_cm-1": 324, "symmetry": "Bu (⊥ b)", "relative_intensity": 12, "raman_active": false, "kinetic_energy": "O 67%, Nb 26%"}, {"frequency_cm-1": 334, "symmetry": "Ag", "relative_intensity": null, "raman_active": true, "kinetic_energy": "O 83%"}, {"frequency_cm-1": 366, "symmetry": "Ag", "relative_intensity": null, "raman_active": true, "kinetic_energy": "O 62%, Nb 33%", "motion": "stretches Nb–O"}, {"frequency_cm-1": 386, "symmetry": "Bu (⊥ b)", "relative_intensity": 30, "raman_active": false, "kinetic_energy": "O 83%"}, {"frequency_cm-1": 423, "symmetry": "Ag", "relative_intensity": null, "raman_active": true, "kinetic_energy": "O 78%, Nb 15%", "motion": "stretches Nb–O"}, {"frequency_cm-1": 446, "symmetry": "Ag", "relative_intensity": null, "raman_active": true, "kinetic_energy": "O 75%, Nb 22%"}, {"frequency_cm-1": 451, "symmetry": "Bu (⊥ b)", "relative_intensity": 16, "raman_active": false, "kinetic_energy": "O 82%, Nb 15%", "motion": "stretches Nb–O"}, {"frequency_cm-1": 458, "symmetry": "Au (∥ b)", "relative_intensity": 100, "raman_active": false, "kinetic_energy": "O 92%", "motion": "stretches Nb–O"}, {"frequency_cm-1": 458, "symmetry": "Bu (⊥ b)", "relative_intensity": 7, "raman_active": false, "kinetic_energy": "O 86%"}, {"frequency_cm-1": 469, "symmetry": "Bg", "relative_intensity": null, "raman_active": true, "kinetic_energy": "O 94%", "motion": "stretches Nb–O"}, {"frequency_cm-1": 473, "symmetry": "Ag", "relative_intensity": null, "raman_active": true, "kinetic_energy": "O 88%"}, {"frequency_cm-1": 585, "symmetry": "Au (∥ b)", "relative_intensity": 0, "raman_active": false, "kinetic_energy": "O 95%", "motion": "stretches Zr–O"}, {"frequency_cm-1": 630, "symmetry": "Bg", "relative_intensity": null, "raman_active": true, "kinetic_energy": "O 96%", "motion": "stretches Zr–O"}, {"frequency_cm-1": 633, "symmetry": "Bu (⊥ b)", "relative_intensity": 88, "raman_active": false, "kinetic_energy": "O 93%", "motion": "stretches Nb–O and Zr–O"}, {"frequency_cm-1": 658, "symmetry": "Ag", "relative_intensity": null, "raman_active": true, "kinetic_energy": "O 94%", "motion": "stretches Zr–O and Nb–O"}, {"frequency_cm-1": 784, "symmetry": "Bu (⊥ b)", "relative_intensity": 52, "raman_active": false, "kinetic_energy": "O 97%", "motion": "stretches Zr–O and Nb–O"}, {"frequency_cm-1": 816, "symmetry": "Ag", "relative_intensity": null, "raman_active": true, "kinetic_energy": "O 96%", "motion": "stretches Zr–O and Nb–O"}]}}, "structure": {"cell": {"a": 13.451, "b": 3.884, "c": 6.87, "beta": 110.43}, "sites": [["Zr", "4i", 0.1924, 0, 0.2674], ["Nb", "4i", 0.0924, 0, 0.6643], ["O", "4i", 0.0561, 0, 0.334], ["O", "4i", 0.1416, 0, 0.9729], ["O", "4i", 0.2578, 0, 0.6501], ["O", "4i", 0.3732, 0, 0.3351]], "relaxed_in": "r²SCAN", "starting_structure": "a calculated one from the Open Quantum Materials Database"}, "ground_state": {"method": "r²SCAN", "program": "dft", "energy_above_hull_meV_per_atom": 110, "magnetic_order": "none"}, "notes_on_the_results": {"notes": ["The second strongest line, at 633 cm⁻¹, is 88% as strong as the strongest, so a small error could make them change places. No line or strength counts as a value, since the structure is unstable.", "The Born charges, as means over directions and each element's atoms, are 5.69 for Zr, 5.37 for Nb and −2.76 for O. A line's dipole needn't follow from the mean Born charges, since their principal values run from 3.53 to 7.23 for Nb and from −6.99 to −0.74 for O.", "An imaginary frequency means that in r²SCAN the crystal would distort along that vibration. Moving the atoms along the vibration at 108i cm⁻¹ would lower the space group to C2.", "The remaining notes are on the crystal's structure and ground state.", "Another structure of this formula, one from the Materials Project in space group C2/c, lies 30 meV per atom below the crystal.", "In r²SCAN, a gap as narrow as this crystal's is often half the real one, or less."]}, "run_times": {"this_property": ["r²SCAN DFPT Γ-point phonons, permittivity and Born charges with their ground state (12 atoms, 240 k-points, further k-points of its own for the field's response): 85 s on 16 vCPUs (AMD EPYC)."]}}